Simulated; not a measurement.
{"formula": "Sr4Sn4O11", "space_group": "Pm", "property": "Seebeck coefficient against doping and temperature", "of": {"carriers": "holes"}, "method": {"name": "Boltzmann equation at a constant relaxation time, on HSE06's bands with spin–orbit coupling, as our own script fitted them to its levels and r²SCAN's", "program": "The DFT code and BoltzTraP2 26.3.1", "known_error": "In our tests on 16 doped crystals with gaps under 1 eV in r²SCAN, it missed 66 measured coefficients by 20 μV/K in the median, and nine in ten by under 70."}, "notes": ["BoltzTraP2 interpolated the bands from 247 k-points that symmetry leaves distinct, and misses further points near the edges by about 1 meV.", "Each mass is that of one parabolic band with as many holes and the same conductivity or Seebeck coefficient. Those are of the holes alone, and count the undoped crystal's own among them.", "While one sign of carrier conducts, the coefficient depends on how the relaxation time changes with energy, and not on its length. The second set of values has scattering in proportion to the density of states, which in doped crystals missed measurements by more, nearly always falling short, and sometimes had the wrong sign.", "The highest power factor is sought among the dopings of 10¹⁷ to 10²¹ per cm³ that give the coefficient the carriers' own sign, and leave the Fermi level within 0.5 eV of the gap.", "Doping only moves the Fermi level in the static crystal's bands, which is crude at 10²¹ per cm³. Phonon drag and polarons are left out, and whether the crystal can be so doped or so heated isn't calculated.", "The remaining notes are on the crystal's structure and ground state.", "The gap of an oxide of Zn, Cd, In or tetravalent Sn in r²SCAN is often half the real one."], "caution": "Some of these results are doubtful; see the notes after them.", "structure": {"cell": {"a": 5.796, "b": 7.876, "c": 5.824, "beta": 90.27}, "sites": [["Sr", "1a", 0, 0, 0], ["Sr", "1a", 0.4947, 0, 0.5038], ["Sr", "1b", 0.5007, 0.5, 0.5618], ["Sr", "1b", 0.9846, 0.5, 0.0569], ["Sn", "2c", 0.4938, 0.2506, 0.0311], ["Sn", "2c", 0.997, 0.26, 0.5311], ["O", "1a", 0.5684, 0, 0.0539], ["O", "1a", 0.9301, 0, 0.5417], ["O", "1b", 0.4169, 0.5, 0.0055], ["O", "2c", 0.2144, 0.2208, 0.2479], ["O", "2c", 0.2789, 0.213, 0.7504], ["O", "2c", 0.7117, 0.2925, 0.3091], ["O", "2c", 0.772, 0.2866, 0.8119]], "relaxed_in": "r²SCAN", "starting_structure": "a calculated one from the Open Quantum Materials Database"}, "values": {"net_doping_per_cm3": [1e+18, 1e+19, 1e+20, 1e+21], "seebeck_coefficient_microvolt_per_K": {"300 K": [526, 331, 154, 31], "600 K": [574, 418, 226, 61], "900 K": [-100, 395, 266, 86]}, "seebeck_coefficient_with_scattering_by_density_of_states_microvolt_per_K": {"300 K": [460, 267, 105, 21], "600 K": [333, 367, 186, 41], "900 K": [-376, 116, 227, 60]}, "seebeck_coefficient_by_axis_microvolt_per_K": {"best conducting": {"300 K": [531, 335, 158, 33], "600 K": [599, 424, 231, 65], "900 K": [89, 432, 271, 91]}, "second": {"300 K": [529, 334, 156, 29], "600 K": [596, 420, 227, 57], "900 K": [-476, 426, 264, 79]}, "third": {"300 K": [476, 279, 86, -15], "600 K": [150, 331, 137, 22], "900 K": [88, -185, 173, 124]}}, "conductivity_over_relaxation_time_1e18_per_ohm_m_s": {"300 K": [0.026, 0.26, 2.4, 19], "600 K": [0.024, 0.23, 2.2, 18], "900 K": [0.11, 0.23, 2.0, 17]}, "conductivity_over_relaxation_time_by_axis_1e18_per_ohm_m_s": {"best conducting": {"300 K": [0.039, 0.39, 3.7, 31], "600 K": [0.036, 0.35, 3.5, 30], "900 K": [0.12, 0.35, 3.2, 28]}, "second": {"300 K": [0.034, 0.34, 3.2, 25], "600 K": [0.031, 0.31, 3.0, 24], "900 K": [0.11, 0.29, 2.7, 22]}, "third": {"300 K": [0.0054, 0.052, 0.37, 0.3], "600 K": [0.0039, 0.027, 0.21, 0.37], "900 K": [0.1, 0.038, 0.14, 0.49]}}, "undoped_seebeck_coefficient_microvolt_per_K": {"600 K": -317, "900 K": -233}, "undoped_seebeck_coefficient_with_scattering_by_density_of_states_microvolt_per_K": {"600 K": -550, "900 K": -385}, "undoped_seebeck_coefficient_by_axis_microvolt_per_K": {"best conducting": {"600 K": -622, "900 K": -461}, "second": {"600 K": -108, "900 K": -77}, "third": {"600 K": -94, "900 K": -77}}, "undoped_conductivity_over_relaxation_time_1e18_per_ohm_m_s": {"600 K": 0.0093, "900 K": 0.13}, "undoped_conductivity_over_relaxation_time_by_axis_1e18_per_ohm_m_s": {"best conducting": {"600 K": 0.012, "900 K": 0.16}, "second": {"600 K": 0.0089, "900 K": 0.12}, "third": {"600 K": 0.0075, "900 K": 0.1}}, "undoped_carriers_of_each_sign_per_cm3": {"600 K": 9.3e+16, "900 K": 1.4e+18}, "fermi_level_below_the_valence_band_top_eV": {"300 K": [-0.09, -0.03, 0.05, 0.25], "600 K": [-0.24, -0.12, 0.01, 0.25], "900 K": [-0.37, -0.24, -0.05, 0.23]}, "conductivity_mass_in_electron_masses": {"300 K": [1.1, 1.1, 1.2, 1.5], "600 K": [1.2, 1.2, 1.3, 1.6], "900 K": [1.4, 1.4, 1.4, 1.7]}, "seebeck_mass_in_electron_masses": {"300 K": [1.3, 1.3, 1.4, 1.0], "600 K": [1.3, 1.3, 1.3, 1.0], "900 K": [1.2, 1.2, 1.2, 1.0]}, "highest_power_factor_over_relaxation_time_1e10_W_per_m_K2_s": {"300 K": 5.8, "600 K": 13, "900 K": 18}, "doping_at_that_power_factor_per_cm3": {"300 K": 1e+20, "600 K": 2e+20, "900 K": 3e+20}, "seebeck_coefficient_at_that_power_factor_microvolt_per_K": {"300 K": 138, "600 K": 163, "900 K": 169}, "gap_of_these_bands_eV": 0.64}, "ground_state": {"method": "r²SCAN", "program": "dft", "energy_above_hull_meV_per_atom": 84, "magnetic_order": "none"}, "notes_on_the_results": {"notes": ["The bands are r²SCAN's, corrected by a fit to HSE06's own levels at 39 k-points. Near the edges the fit misses a point that is left out of it by about 1 meV, on average.", "The bands have a gap of 0.64 eV, against a gap of 0.30 eV in r²SCAN with spin–orbit coupling. HSE06 was made self-consistent on a thin k-mesh, which can widen a narrow gap by about 0.05 eV.", "Within 0.3 eV of their top, the valence bands have maxima at the zone-boundary point k = (0.5, 0.5, −0.5) (one valley). Here k is in the reciprocal axes of the conventional cell. Valleys with a barrier of under 15 meV between them count as one.", "The undoped crystal's own electrons and holes change the coefficient by 10 μV/K or more up to 10¹⁸ per cm³ at 600 K and up to 10¹⁹ at 900 K, and the second set's often at heavier doping and lower temperature too. Those values, of which some even have their sign reversed, hang on the gap, and on giving electrons and holes the same relaxation time.", "The undoped values hang on the gap, and the coefficient above all on the assumption that electrons and holes have the same relaxation time. At 600 K they hold only for a perfect crystal, since a real one's defects can outnumber so few carriers. At 300 K the gap is too wide for the sums to give them.", "The values without an axis are for grains of all orientations side by side. In so low a symmetry the axes are the conductivity's principal ones, which are found anew at each doping and temperature. It can conduct under 5% as well along the third as it does at best, so the coefficient there is of little use, and a few carriers of the other sign can set it."]}, "run_times": {"this_property": ["r²SCAN+SOC single point with band energies, 6 runs (19 atoms, 72 k-points): from 29 s (bands at 9 k-points) to 82 s (bands at 79 k-points) on 16 vCPUs (AMD EPYC), summing to 5.4 min.", "Gaussian-process model of a hybrid's correction to the bands, 3 runs: 1 s each on 4 vCPUs (AMD EPYC), summing to 3 s.", "HSE06+SOC single point with band energies, 3 runs (19 atoms, 16 k-points, light settings): from 2.6 min (bands at 12 k-points) to 3.9 min (bands at 9 k-points) on 16 vCPUs (AMD EPYC), summing to 9.8 min.", "BoltzTraP2, band interpolation and Boltzmann transport (19 atoms, 4 bands, 247 irreducible k-points): 3 s on 4 vCPUs (AMD EPYC).", "BoltzTraP2, band interpolation and search for valleys (19 atoms, 4 bands, 247 irreducible k-points): 3 s on 4 vCPUs (AMD EPYC).", "Together these used 4.0 vCPU-hours."]}}